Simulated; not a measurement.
{"formula": "TmFe2B2", "space_group": "I4/mmm", "property": "electric field gradients and quadrupole couplings", "method": {"name": "r²SCAN", "program": "our DFT code", "known_error": "In our tests on 74 crystals, none a known magnet or with a U, 83 quadrupole couplings lay typically 10% from the measured ones, but small ones can be far off, and in four salts with nearly degenerate d orbitals Fe's Mössbauer splittings were mostly 1.6 to 3 times too large."}, "notes": ["The gradients are for atoms at rest. Vzz is the tensor's principal value of largest size. A coupling is the size of eQVzz/h, for the isotope's tabulated quadrupole moment Q (Stone, IAEA, INDC(NDS)-0833, 2021).", "The gradients are those of the magnetic state, whose order, uneven filling of the orbitals or slight distortion can give a site a gradient or an asymmetry that the structure's symmetry forbids. Where it makes a site's atoms differ, the largest is given. An NQR line leaves out the hyperfine field of that order, which would split it.", "In our tests on five metals of lanthanides with 4f in the core, each relaxed in both codes, our DFT code's and VASP's gradients at atoms other than the lanthanide and Pt differed by up to a quarter, and small ones and their asymmetries by more.", "Any hyperfine field from the 4f moments of Tm is left out.", "The remaining notes are on the crystal's structure and ground state.", "Tm is calculated as trivalent, with its 4f electrons held in the core, so their moment and levels are left out. Its PAW file is pslibrary's, regenerated with an added f projector that was set by agreement with VASP.", "r²SCAN puts the magnetic metals Cr, Fe and Co too low in energy beside many of their compounds, so one that has been made can seem unstable, most of all where that element is among its competing phases.", "r²SCAN can give a metal moments that are too large, or that the real one lacks, and can choose the wrong order."], "caution": "Some of these results are doubtful; see the notes after them.", "structure": {"cell": {"a": 3.455, "c": 9.381}, "sites": [["Tm", "2a", 0, 0, 0], ["Fe", "4d", 0, 0.5, 0.25], ["B", "4e", 0, 0, 0.3898]], "relaxed_in": "r²SCAN", "starting_structure": "a calculated one from the Materials Project"}, "values": {"sites": {"Tm": {"Vzz_1e21_V_per_m2": null}, "Fe": {"Vzz_1e21_V_per_m2": -1.49, "asymmetry": 0.0}, "B": {"Vzz_1e21_V_per_m2": 0.19, "asymmetry": 0.0, "Vzz_axis": "along c (towards a neighbouring B)", "isotope": "11B", "quadrupole_coupling_size_MHz": 0.186, "highest_NQR_line_MHz": 0.093}}}, "ground_state": {"method": "r²SCAN", "program": "our DFT code", "energy_above_hull_meV_per_atom": 39, "magnetic_order_without_4f_moments": "ferromagnetic"}, "notes_on_the_results": {"notes": ["In 10²¹ V/m², Vzz comes out as −12.6 (asymmetry 0.00) at Tm. That isn't given as a value, since the 4f electrons are frozen as a round shell, which leaves out their own gradient.", "By Löwdin's projections, B's p orbital along the axis of Vzz holds 0.89 electrons, and the two across it 0.93 each on average. These counts move charge from anions to cations, so they compare only between sites with like neighbours, and to about 0.03 electron. In our tests an imbalance of under 0.2 electron followed the gradient poorly.", "At Fe, a coarser mesh of k-points may change the gradient by up to a quarter, or by 0.04 × 10²¹ V/m² where it is small."]}, "run_times": {"this_property": ["Our DFT code, r²SCAN single point with electric field gradients, 2 runs (5 atoms, spin-polarised): 16 s (3,888 k-points) and 30 s (6,912 k-points) on 16 vCPUs (AMD EPYC).", "Our DFT code, r²SCAN single point (5 atoms, 1,568 k-points, spin-polarised): 31 s on 4 vCPUs (AMD EPYC).", "Together these used 14 vCPU-minutes."]}}